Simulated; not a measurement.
{"formula": "LiPb2PaS5", "space_group": "Cmc2_1", "property": "Bader charges", "method": {"name": "r²SCAN+rVV10, with Bader's analysis of the density", "program": "our DFT code", "known_error": "In our tests on over 100 crystals, our DFT code's and VASP's mean charges of an element differed by 0.01 e in the median, and by about 0.3 e at most, in perchlorates, where our DFT code's match a calculation with all the electrons."}, "notes": ["Sites are numbered by element in the order of the structure's list, and are given only where an element's atoms differ by 0.05 e or more.", "A Bader charge is not an oxidation state: in a salt it's usually smaller, and in an alloy it also counts how the atoms share the space.", "Our own script averages the atoms' charges, and gives any maximum of the density on a bond between two like atoms of a non-metal or metalloid to those atoms.", "The values leave out spin–orbit coupling.", "The remaining notes are on the crystal's structure and ground state.", "Few compounds of Pa have been made, so a missing competing phase is likelier than usual.", "Without spin–orbit coupling, the gap in r²SCAN+rVV10 of a compound of Pb, Bi or Po can be far wider than the real one, as it is in PbTe and Bi₂Te₃.", "With spin–orbit coupling a gap in r²SCAN+rVV10 is usually too narrow, so it needn't be nearer the real one than the gap without."], "structure": {"cell": {"a": 4.037, "b": 17.134, "c": 12.652}, "sites": [["Li", "4a", 0, 0.0557, 0], ["Pb", "4a", 0, 0.3927, 0.1594], ["Pb", "4a", 0, 0.4099, 0.7982], ["Pa", "4a", 0, 0.2838, 0.4313], ["S", "4a", 0, 0.0028, 0.173], ["S", "4a", 0, 0.1314, 0.4548], ["S", "4a", 0, 0.1991, 0.0637], ["S", "4a", 0, 0.2312, 0.7928], ["S", "4a", 0, 0.433, 0.3948]], "relaxed_in": "r²SCAN+rVV10", "starting_structure": "a calculated one from the Alexandria database"}, "values": {"mean_charges_e": {"Li": 0.88, "Pb": 1.1, "Pa": 2.32, "S": -1.08}, "charges_of_unlike_sites_e": {"S1": -1.09, "S2": -1.05, "S3": -1.07, "S4": -1.03, "S5": -1.17}, "mean_basin_volumes_Å3": {"Li": 3.6, "Pb": 25.0, "Pa": 18.7, "S": 29.3}}, "ground_state": {"method": "r²SCAN+rVV10", "program": "our DFT code", "energy_above_hull_meV_per_atom": 23, "magnetic_order": "none"}, "run_times": {"this_property": ["Our DFT code, r²SCAN+rVV10 single point with Bader charges (18 atoms, 120 k-points): 22 s on 16 vCPUs (AMD EPYC)."]}}